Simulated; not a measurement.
{"subject": "Diffusion of one Pd adatom on Ru(0001)", "series": ["Adatoms on Ru(0001), in which the adatom changes", "Pd adatoms on metals' close-packed faces, in which the substrate's metal changes"], "substrate": "The cell has Ru₆₄ and one adatom, in 10.79 × 10.79 Å at 60°, and is 21.9 Å high. It was cut from the hcp crystal (a = 2.697 Å in r²SCAN+rVV10, and r²SCAN+rVV10's c/a of 1.577), with close-packed rows along x, and its lowest 32 atoms are held. The clean slab was relaxed in each semilocal method, also from one random shake, which found nothing lower by over 0.02 eV. No other reconstruction was tried, whatever the real face does.", "method": {"r²SCAN+rVV10": "Plane-wave PAW in the DFT code, with a cutoff of 450 eV (the middle of a smooth one), 3 × 3 k-points centred on Γ, Gaussian smearing of 0.15 eV extrapolated to zero, and a dipole correction. Sites and saddles were run without spin, unless a test of each found a lower magnetic state. Each site and saddle is converged to 0.03 eV/Å on DFT's own forces, and each saddle's DFT curvature along its path is negative or nearly zero, unless a doubt says otherwise. Forces had an SCF tolerance of 1e-6 eV an atom, which is looser than the default. Each energy had the default, and the program's search for lower electronic states.", "PBEsol": "Converged in the same way at its own lattice constant (-0.2%), with a cutoff of 420 eV. Its points began at r²SCAN+rVV10's, and it had no search of its own for other sites or paths.", "RPBE": "Converged in the same way at its own lattice constant (+1.4%), with a cutoff of 420 eV. Its points began at r²SCAN+rVV10's, and it had no search of its own for other sites or paths.", "search": "The learned potential PET-MAD-S v1.6.0 and then PET-OMAD-S v1.0.0, corrected to this case's 13 r²SCAN+rVV10 points, proposed the structures. From 6 unlike places it found 2 sites and traced 2 paths between sites, and 5 exchanges with one surface atom, of which DFT followed the lowest if it came within about 0.6 eV of the hops. Every energy here is DFT's, but which sites a saddle joins, and the stability of each point in other directions, rest on that corrected potential. An exchange that DFT didn't follow can still end far below the adatom's lowest site.", "left_out": "The energies have no zero-point or thermal part, and no spin–orbit coupling. The cell is neutral, and the surface has no defects but those named."}, "known_errors": ["Against 87 measured barriers on flat faces, mostly of metals, r²SCAN+rVV10's median error is 26% (0.08 eV), more often too high than too low, which misses our mark of 20%. Between cases that share an adatom or a substrate and differ by over 0.1 eV, it has the right order in 169 of 186 pairs, with a mean error of 47% of the mean difference. The measurements have errors too, and those of different laboratories sometimes differ severalfold. On the 67 that all three have, the median errors are 25% in r²SCAN+rVV10, 26% in PBEsol and 19% in RPBE.", "Against 26 measured adsorption energies of metal atoms, nearly all on metals, r²SCAN+rVV10's median error is 26% (0.53 eV; always guessing the measured median gives 15%), and it binds too strongly in 21. That misses our mark of 10%.", "A harder search from other starts, begun on another potential, was made for 24 random cases of this sort. It changed none of 31 barriers by over 0.03 eV, and 2 more had a value in only one of the searches. Rearranged structures are only met by chance, and it met one over 0.1 eV below the usual search's lowest in 1 of those cases. In one its lowest site was 1.6 eV (20%) higher.", "In 15 random cases on flat metals, two more layers with a finer k-mesh and more vacuum changed barriers by a mean of 0.01 eV (2% of their mean size) and at most 0.03 eV, and adsorption energies by a mean of 0.04 eV (1% or less of their mean size) and at most 0.14 eV. In 1 case the larger cell gave no barrier. In one more the two cells' lowest sites were unlike structures, 2.8 eV apart.", "In 11 random cases on flat metals, a wider cell changed barriers by a mean of 0.01 eV (3% of their mean size) and at most 0.07 eV, and adsorption energies by a mean of 0.04 eV (1% of their mean size) and at most 0.11 eV. In one more the two cells' lowest sites were unlike structures, 1.1 eV apart."], "meanings": "An adsorption energy is from the clean slab and the free atom, and is negative where the atom binds. A barrier for hopping is the highest saddle on the lowest route that was found from the adatom's lowest site to a copy of it, less that site's energy. A structure counts as rearranged, and not as a site, if an atom of the slab has left its place, or if the adatom lies over 2 Å below where it would touch the slab from above (by covalent radii).", "doubts": ["Some of these results are doubtful; see the notes after them."], "energies_eV": {"barrier for hopping, in the easiest direction": {"r²SCAN+rVV10": 0.164, "PBEsol": 0.163, "RPBE": 0.131}, "adsorption energy": {"r²SCAN+rVV10": -4.112, "PBEsol": -4.113, "RPBE": -3.072}}, "agreement_between_methods": ["The barrier for hopping spans 0.033 eV among these 3 methods, or 22% of their mean size.", "The adsorption energy spans 1.041 eV among these 3 methods, or 28% of their mean size.", "They agree on the sign of each energy that more than one of them gives."], "rates_per_second": {"about": "At 25, 100, 250 and 400 °C, for crossing one copy of that saddle from the site that its barrier counts from, by transition-state theory with no tunnelling or recrossing. Every method takes r²SCAN+rVV10's prefactors, which treat the adatom alone, on a held slab, as a quantum harmonic oscillator. The prefactors haven't been checked against measurements, and an error of 0.1 eV in a barrier changes a rate 49-fold at 25 °C and 5.6-fold at 400 °C.", "hopping, in the easiest direction": {"prefactor": "1.9e12, 1.9e12, 1.9e12, 1.9e12 (from vibrations of 2.2, 2.2 and 5.1 THz at the site, and 2.5 and 5.2 THz across the saddle)", "note": "The barrier is under 3 kT from 250 °C in RPBE, and from 400 °C in r²SCAN+rVV10 and PBEsol. The motion is then no longer by separate hops, and the rate is only a scale.", "r²SCAN+rVV10": "3.2e9, 1.1e10, 4.9e10, 1.1e11", "PBEsol": "3.3e9, 1.2e10, 5.1e10, 1.1e11", "RPBE": "1.2e10, 3.2e10, 1.0e11, 2.0e11", "fastest_over_slowest": "3.6, 2.8, 2.1, 1.8"}}, "routes_in_r²SCAN+rVV10": {"barrier for hopping, in the easiest direction": "Routes of this height span the whole plane. On the corrected potential one of them has 2 moves, of 1.6 and 1.4 Å, and advances by (-2.7, 0.0) Å."}, "sites_and_saddles_in_r²SCAN+rVV10": {"lowest site": {"place": "an hcp hollow (above an atom of the second layer)", "nearest_neighbours_A": "3 Ru at 2.57", "height_over_the_clean_slab's_outermost_atom_A": 2.01, "most_displaced_atom_of_the_slab": "Ru, by 0.06 Å", "adatom's_Bader_charge_e": -0.16, "adatom's_Hirshfeld_moment_muB": 0.0, "change_in_the_work_function_eV": -0.33, "atoms_around_the_adatom_A": "Pd 0.00 0.00 0.00; Ru 0.00 1.62 -2.00; Ru 1.40 -0.81 -2.00; Ru -1.40 -0.81 -2.00; Ru 2.70 1.56 -2.01; Ru -2.70 1.56 -2.01; Ru 0.00 -3.12 -2.01; Ru 0.00 0.00 -4.07"}, "saddle of the hop": {"energy_over_the_lowest_site_eV": 0.164, "place": "a bridge", "nearest_neighbours_A": "2 Ru at 2.52, 1 Ru at 2.98", "height_over_the_clean_slab's_outermost_atom_A": 2.08, "most_displaced_atom_of_the_slab": "Ru, by 0.05 Å", "adatom's_Bader_charge_e": -0.15, "adatom's_Hirshfeld_moment_muB": 0.0, "change_in_the_work_function_eV": -0.33, "adatom's_rough_share_of_the_motion_along_the_path": 0.97, "atoms_around_the_adatom_A": "Pd 0.00 0.00 0.00; Ru -0.59 -1.26 -2.10; Ru 0.80 1.15 -2.10; Ru -1.87 1.08 -2.06; Ru 2.11 -1.22 -2.06; Ru -3.26 -1.24 -2.08; Ru -0.56 3.45 -2.08"}, "other site 1": {"energy_over_the_lowest_site_eV": 0.102, "place": "an fcc hollow (above no atom of the second layer)", "nearest_neighbours_A": "3 Ru at 2.60", "height_over_the_clean_slab's_outermost_atom_A": 2.1, "most_displaced_atom_of_the_slab": "Ru, by 0.02 Å", "adatom's_Bader_charge_e": -0.15, "adatom's_Hirshfeld_moment_muB": 0.0, "change_in_the_work_function_eV": -0.34, "atoms_around_the_adatom_A": "Pd 0.00 0.00 0.00; Ru 0.00 -1.55 -2.09; Ru -1.34 0.78 -2.09; Ru 1.34 0.78 -2.09; Ru -2.70 -1.55 -2.09; Ru 2.70 -1.55 -2.09; Ru 0.00 3.12 -2.09"}}, "clean_surface": {"work_function_eV": {"r²SCAN+rVV10": 5.15, "PBEsol": 5.18, "RPBE": 4.85}, "top_layer's_d_band_centre_from_the_Fermi_level_eV": {"r²SCAN+rVV10": {"Ru": -1.57}}}, "free_atom": {"moment_muB": {"r²SCAN+rVV10": 0.0, "PBEsol": 0.0, "RPBE": 0.0}}, "notes_on_the_results": {"doubts": ["For the saddle of the hop and other site 1, the program warned in r²SCAN+rVV10 that it couldn't rule out a lower magnetic state."]}, "run_times": ["r²SCAN+rVV10 relaxation of a bulk metal in the DFT code (2 atoms): 12 s on 8 vCPUs (AMD EPYC).", "r²SCAN+rVV10 relaxation of a clean slab (64 atoms): 898 s on 16 vCPUs (AMD EPYC).", "search for sites and paths on the learned potential PET-MAD-S v1.6.0 (65 atoms): 148 s on 8 vCPUs (AMD EPYC).", "r²SCAN+rVV10 single points that steer the search in the DFT code, 3 runs (65 atoms): 199 to 368 s each on 16 vCPUs (Intel Xeon).", "search for sites and paths on the learned potential PET-OMAD-S v1.0.0, corrected to the DFT points so far, 2 runs (65 atoms): 121 to 159 s each on 8 vCPUs (AMD EPYC, Intel Xeon).", "r²SCAN+rVV10 points that settle a minimum, and its search for lower states, in the DFT code, 2 runs (65 atoms): 595 to 1,141 s each on 16 vCPUs (AMD EPYC).", "r²SCAN+rVV10 points that settle a saddle, and its search for lower states, in the DFT code (65 atoms): 1,477 s on 16 vCPUs (AMD EPYC).", "r²SCAN+rVV10 single point of a clean slab, with the search for lower states, in the DFT code (64 atoms): 752 s on 16 vCPUs (AMD EPYC).", "r²SCAN+rVV10 states of a free atom in the DFT code (1 atoms): 108 s on 8 vCPUs (AMD EPYC).", "r²SCAN+rVV10 single points for the adatom's vibrations in the DFT code, 2 runs (65 atoms): 267 to 376 s each on 16 vCPUs (Intel Xeon).", "PBEsol relaxation of a bulk metal in the DFT code (2 atoms): 8 s on 8 vCPUs (AMD EPYC).", "PBEsol relaxation of a clean slab, 2 runs (64 atoms): 13 to 207 s each on 16 vCPUs (AMD EPYC).", "PBEsol single point of a clean slab, with the search for lower states, in the DFT code (64 atoms): 151 s on 16 vCPUs (AMD EPYC).", "PBEsol states of a free atom in the DFT code (1 atoms): 14 s on 8 vCPUs (AMD EPYC).", "PBEsol points that settle a minimum, and its search for lower states, in the DFT code, 2 runs (65 atoms): 296 to 620 s each on 16 vCPUs (Intel Xeon).", "PBEsol points that settle a saddle, and its search for lower states, in the DFT code (65 atoms): 315 s on 16 vCPUs (AMD EPYC).", "RPBE relaxation of a bulk metal in the DFT code (2 atoms): 8 s on 8 vCPUs (AMD EPYC).", "RPBE relaxation of a clean slab, 2 runs (64 atoms): 14 to 187 s each on 16 vCPUs (AMD EPYC).", "RPBE single point of a clean slab, with the search for lower states, in the DFT code (64 atoms): 196 s on 16 vCPUs (AMD EPYC).", "RPBE states of a free atom in the DFT code (1 atoms): 18 s on 8 vCPUs (AMD EPYC).", "RPBE points that settle a minimum, and its search for lower states, in the DFT code, 2 runs (65 atoms): 271 to 495 s each on 16 vCPUs (Intel Xeon).", "RPBE points that settle a saddle, and its search for lower states, in the DFT code (65 atoms): 446 s on 16 vCPUs (Intel Xeon)."]}